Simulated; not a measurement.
{"formula": "Ti2Rh4Zn3", "space_group": "P-3m1", "property": "plasma frequency and Fermi velocity", "method": {"name": "r²SCAN", "program": "The DFT code and BoltzTraP2 26.3.1", "known_error": "In our tests on 28 metals, its plasma frequencies missed the measured ones by 13% in the median and were mostly too high, most of all in the magnets Fe and FeSn, at 1.7 and 2.6 times the measured."}, "notes": ["BoltzTraP2 interpolated the bands from 198 irreducible k-points. The sums over the Fermi surface are at 300 K, without spin–orbit coupling. The plasma frequency is Drude's, unscreened. All electrons are taken to have one mean free path λ, which isn't calculated. Correlations that make electrons heavier are left out."], "structure": {"cell": {"a": 4.234, "c": 8.065}, "sites": [["Ti", "2d", "1/3", "2/3", 0.2161], ["Rh", "2c", 0, 0, 0.3265], ["Rh", "2d", "1/3", "2/3", 0.891], ["Zn", "1a", 0, 0, 0], ["Zn", "2d", "1/3", "2/3", 0.5577]], "relaxed_in": "r²SCAN", "starting_structure": "a calculated one from the Alexandria database"}, "values": {"plasma_frequency_eV": 3.74, "rms_fermi_velocity_1e5_m_per_s": 4.27, "resistivity_times_mean_free_path_1e-16_ohm_m2": 16.1, "lowest_plasma_frequency_eV": 3.3, "highest_plasma_frequency_eV": 4.49, "resistivity_times_mean_free_path_along_best_axis_1e-16_ohm_m2": 12.4, "resistivity_times_mean_free_path_along_worst_axis_1e-16_ohm_m2": 18.9}, "ground_state": {"method": "r²SCAN", "program": "dft", "energy_above_hull_meV_per_atom": 71, "magnetic_order": "none"}, "notes_on_the_results": {"notes": ["The plasma frequency is 3.30 eV in the ab plane and 4.49 along c, with a root mean square of 3.74. On their own k-mesh, these sums have 0.41 states per eV and atom at the Fermi level.", "The resistivity times λ is 18.9 × 10⁻¹⁶ Ω m² in the ab plane and 12.4 along c, with a harmonic mean of 16.1."]}, "run_times": {"this_property": ["r²SCAN single point with band energies (9 atoms, 405 k-points, bands at 84 k-points): 10 s on 4 vCPUs (Intel Xeon).", "r²SCAN single point with band energies, 2 runs (9 atoms, 405 k-points): 9 s (bands at 198 k-points) and 14 s (bands at 320 k-points) on 16 vCPUs (AMD EPYC).", "BoltzTraP2, band interpolation and Boltzmann transport, 2 runs (9 atoms, 5 bands): 4 s (84 irreducible k-points) and 4 s (198 irreducible k-points) on 4 vCPUs (AMD EPYC).", "Together these used 7.3 vCPU-minutes."]}}